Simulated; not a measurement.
{"formula": "Ca2YIrO6", "space_group": "P2_1/c", "property": "Bader charges", "method": {"name": "r²SCAN, with Bader's analysis of the density", "program": "our DFT code", "known_error": "In our tests on over 100 crystals, our DFT code's and VASP's mean charges of an element differed by 0.01 e in the median, and by about 0.3 e at most, in perchlorates, where our DFT code's match a calculation with all the electrons."}, "notes": ["A Bader charge is not an oxidation state: in a salt it's usually smaller, and in an alloy it also counts how the atoms share the space.", "Our own script averages the atoms' charges, and gives any maximum of the density on a bond between two like atoms of a non-metal or metalloid to those atoms.", "Electrons between the atoms, as in an electride, count as an atom's unless the density has a maximum there.", "The values leave out spin–orbit coupling.", "The remaining notes are on the crystal's structure and ground state.", "Without a U, r²SCAN can turn an insulating oxide or halide with moments into a metal.", "The magnetic orders were compared without spin–orbit coupling, which is strong on Ir, and can change which is lowest.", "r²SCAN can give a metal moments that are too large, or that the real one lacks, and can choose the wrong order."], "caution": "The crystal's structure or ground state is in some doubt; see the notes after the results.", "values": {"mean_charges_e": {"Ca": 1.6, "Y": 2.19, "Ir": 2.06, "O": -1.24}, "mean_basin_volumes_Å3": {"Ca": 11.9, "Y": 12.0, "Ir": 11.2, "O": 13.5}}, "structure": {"cell": {"a": 5.552, "b": 5.776, "c": 9.64, "beta": 124.23}, "sites": [["Ca", "4e", 0.2688, 0.0582, 0.7504], ["Y", "2a", 0, 0, 0], ["Ir", "2d", 0.5, 0, 0.5], ["O", "4e", 0.1583, 0.0423, 0.2684], ["O", "4e", 0.2686, 0.6869, 0.0542], ["O", "4e", 0.3811, 0.2161, 0.0617]], "relaxed_in": "r²SCAN", "starting_structure": "a calculated one from the Alexandria database"}, "ground_state": {"method": "r²SCAN", "program": "our DFT code", "energy_above_hull_meV_per_atom": 43, "magnetic_order": "ferromagnetic"}, "notes_on_the_results": {"notes": ["The remaining notes are on the crystal's structure and ground state.", "Spin–orbit coupling takes the ground state's density of states at the Fermi level from 0.28 to 0.21 per eV per atom.", "By the formula's charges, its Ir has four 5d electrons, and in an octahedron spin–orbit coupling usually leaves such an ion with no moment (J = 0). So the real crystal may well have no moments on Ir, and no order of them. In our tests K₂OsBr₆ and Ba₂YIrO₆ kept their moments even with the coupling, though both are really non-magnetic (Warzanowski et al., doi:10.1103/PhysRevB.108.125120, 2023; and Hammerath et al., arXiv:1707.06027, 2017)."]}, "run_times": {"this_property": ["Our DFT code, r²SCAN single point with Bader charges (20 atoms, 576 k-points, spin-polarised): 1.9 min on 16 vCPUs (AMD EPYC)."]}}